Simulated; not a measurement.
{"material": "amorphous Sn₅₂Ge₃₀In₁₈ oxide", "nominal_atomic_percent": {"Ge": 10.31, "In": 6.19, "O": 65.64, "Sn": 17.87}, "how_its_cells_were_made": "The learned potential PET-MAD-S 1.6 cooled 6 melts of about 98 atoms (starting temperature 3400 to 4100 K) at 76 to 91 K/ps, with its pressure corrected to DFT's, to 45% of their starting temperature, and then to 300 K in a few ps. VASP, in r²SCAN+rVV10 without spin, then relaxed each glass's atoms and volume at 0 K. Springs kept the hot anions from pairing. So fast a quench leaves more disorder than a real glass has, and the composition may really crystallise or unmix.", "cell": "Number 5 of 6. One cell's values scatter about the glass's.", "atoms_in_the_cell": {"Ge": 10, "In": 6, "O": 65, "Sn": 18}, "structure": {"method": "A learned potential's quench, last relaxed in r²SCAN+rVV10 by our DFT code.", "cubic_cell_side_angstrom": 10.717, "positions_angstrom": {"Ge": [[3.24, 3.56, 2.76], [0.94, 6.63, 2.23], [9.13, 8.03, 8.04], [2.08, 7.37, 6.91], [3.41, 5.42, 5.39], [6.01, 3.75, 0.25], [1.04, 9.23, 0.91], [9.97, 8.35, 4.31], [5.8, 6.77, 3.72], [6.7, 9.77, 9.98]], "In": [[0.41, 4.2, 4.57], [2.58, 2.57, 7.13], [8.62, 2.13, 0.34], [5.54, 2.8, 5.57], [5.91, 7.38, 7.22], [1.61, 3.36, 10.57]], "O": [[9.08, 0.85, 2.28], [10.36, 9.66, 5.36], [1.25, 10.51, 2.11], [7.68, 0.22, 0.2], [2.45, 4.27, 4.14], [5.42, 2.01, 0.41], [3.91, 3.98, 6.31], [2.33, 7.19, 8.68], [2.33, 0.92, 5.78], [2.1, 9.06, 6.53], [4.59, 10.06, 4.85], [0.11, 7.3, 7.65], [7.65, 3.76, 10.08], [6.19, 7.91, 4.98], [6.61, 6.05, 8.77], [1.73, 6.09, 5.69], [9.01, 4.13, 4.45], [9.39, 1.64, 6.33], [4.05, 0.58, 2.28], [0.03, 5.28, 2.78], [9.07, 1.66, 8.96], [8.08, 7.33, 6.8], [6.47, 5.03, 6.24], [3.9, 6.77, 6.5], [2.92, 2.62, 9.19], [4.53, 1.5, 7.03], [7.33, 5.89, 3.63], [4.62, 5.56, 4.09], [5.32, 3.58, 9.2], [5.08, 7.58, 2.3], [0.84, 3.56, 6.49], [2.03, 5.41, 10.65], [4.6, 2.83, 3.58], [5.04, 9.88, 10.64], [9.85, 6.74, 4.92], [7.27, 8.52, 8.87], [0.47, 8.15, 3.03], [3.34, 0.05, 8.74], [7.25, 8.48, 0.66], [2.86, 8.72, 0.94], [0.18, 4.28, 9.24], [1.93, 2.74, 1.88], [8.87, 4.57, 7.34], [4.68, 8.92, 7.8], [10.02, 9.67, 0.4], [4.02, 4.19, 1.31], [1.4, 9.53, 9.85], [0.39, 2.01, 4.13], [9.44, 9.82, 8.15], [7.03, 3.2, 1.86], [6.38, 0.42, 8.77], [6.45, 10.19, 2.54], [4.55, 7.32, 10.15], [8.7, 5.97, 1.11], [0.72, 1.29, 7.86], [7.39, 9.98, 6.34], [9.28, 7.0, 9.52], [6.98, 2.5, 7.1], [0.29, 1.59, 0.04], [8.47, 8.91, 3.53], [9.84, 3.23, 1.61], [6.6, 1.36, 4.35], [0.61, 7.41, 0.64], [2.64, 6.39, 2.43], [5.94, 5.5, 0.66]], "Sn": [[0.57, 6.33, 9.49], [5.78, 1.57, 2.49], [6.97, 4.22, 8.12], [7.44, 6.68, 10.49], [8.65, 4.62, 2.49], [4.5, 9.47, 1.87], [0.27, 1.52, 2.2], [4.67, 1.57, 9.17], [0.37, 0.73, 5.69], [10.13, 3.06, 7.77], [3.7, 10.3, 6.6], [3.45, 8.87, 9.49], [7.93, 0.75, 7.45], [8.45, 9.77, 1.7], [10.71, 0.15, 9.37], [3.83, 6.17, 0.82], [6.56, 9.97, 4.6], [8.28, 5.67, 5.59]]}}, "density": {"method": "The volume that VASP's r²SCAN+rVV10 gave after the learned potential's quench.", "known_error": "It was 4% from the measured density (root mean square) in 45 oxide glasses and dense films.", "g_per_cm3": 6.19}, "thermal_conductivity": {"method": "Calculated by the harmonic theory of Allen and Feldman, in r²SCAN+rVV10 without spin, by our plane-wave PAW DFT code. That relaxed the cell's atoms again at its volume, to 0.003 eV/Å, and found its force constants by perturbation theory, at 500 eV and Γ. They were interpolated to 4×4×4 wavevectors, with the long-ranged forces of the Born charges. A mode's diffusivity sums its couplings to the others by the heat flux, and we gave that sum's delta function a Gaussian's standard deviation of 1.1 meV, which is four spacings of the lower half of the modes. The modes have Bose–Einstein statistics, and the structure is frozen at every temperature. Anharmonicity, the long free paths of sound waves, any electrons' heat and a film's interfaces are left out.", "known_error": "It usually reads low, and it failed its check on films. For about 55 bulk oxide glasses at room temperature, it gave a median 0.8 of the measured value, and 0.65 to 1.1 for eight in ten. About a quarter of those were measured as diffusivities, which we multiplied by our own heat capacities. For 19 oxide and nitride films the median was 0.8 too, but that range was 0.5 to 1.6, and it predicted the changes between one laboratory's films no better than assuming none. In–Zn and In–Ga–Zn oxides read 0.45 to 0.75, and no oxide of Hf or Zr could be checked. Other temperatures are nearly unchecked, and the cold values can be much lower still, as Si₃N₄'s was at 100 K.", "at_300_k_w_per_m_k": 0.778, "along_x_y_and_z_at_300_k_w_per_m_k": [0.766, 0.82, 0.747], "by_temperature_w_per_m_k": {"100 K": 0.426, "150 K": 0.567, "200 K": 0.664, "250 K": 0.731, "300 K": 0.778, "400 K": 0.836, "500 K": 0.868, "600 K": 0.887}}, "dielectric_response": {"method": "Perturbation theory in r²SCAN+rVV10 by our DFT code, on a shifted 2×2×2 mesh, with the ions' part from the harmonic modes at Γ. One soft mode can dominate that part in a cell.", "known_error": "These weren't themselves checked against measurements. In 356 oxide cells both constants were a median 2% above those of a method in VASP, whose static constant erred by about 25% against measured oxides. That one was 1.6 to 1.8 times too high for five of nine films with much La or Zr, and only 0.4 to 0.6 of the four highest measured constants, those of Nb₂O₅, SrTa₂O₆, LaLuO₃ and a bismuth borate.", "electronic_dielectric_constant": 4.11, "static_dielectric_constant": 15.7, "mean_born_charges_e": {"Ge": 3.71, "In": 3.44, "O": -2.03, "Sn": 4.12}}, "run_times": ["r²SCAN+rVV10 relaxation, perturbation theory with a field and Allen–Feldman sums in our DFT code (99 atoms): 672 s on 16 vCPUs (AMD EPYC)."]}